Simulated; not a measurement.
{"material": "amorphous Ho₁O₀.₉₁N₀.₃₉ on Si", "family": "amorphous insulators on silicon, germanium and other cubic channels", "design": {"channel": "Si", "host": "Ho", "guest": null, "share": 0.4, "nitrogen": 0.3}, "what": "one periodic stack of amorphous Ho₁O₀.₉₁N₀.₃₉ and Si(001), with two interfaces", "formula": "Ho49N23O55Si88", "method": "A stack is periodic, with two abrupt interfaces on Si(001), and has no native oxide, interlayer, hydrogen or fixed charge. The insulator has just enough extra anions to take the electrons of the faces' cut bonds. The insulator was melted and quenched between the faces by the learned potential PET-MAD, with every mass set to 25 u, under restraints that keep the channel whole, its back bonds free of anions, the anions apart and the film unpolarised. Then r²SCAN relaxed it for up to about eight steps at one k-point, with the channel's inner planes held, and lined up the two sides by the potentials at their atoms. The insulator's edges are medians over 6 cells of the glass alone, which PET-MAD quenched and r²SCAN relaxed. They are from PBE0 with 1/ε∞ of exact exchange, in one snapshot of PET-MAD's zero-point and 300 K vibrations. The channel's edges are HSE06's at r²SCAN's lattice, with the valence edge raised as spin–orbit coupling raises r²SCAN's. The code is our DFT code, but for the channel's lattice and spin–orbit shift and the glass's ε∞, which are VASP's.", "check_against_measurements": {"summary": "This method failed its check, against internal photoemission from one group on 12 channels and photoemission from seven groups on silicon. Between channels, a change in the insulator's conduction edge over the channel's valence edge was 0.68 eV off (root mean square), where 0.5 was allowed and predicting no change gives 0.70. A change of insulator was 0.69 eV off for electrons, against 0.64, and 0.87 for holes, against 0.92. Without silica, both were about twice as far off as predicting no change. Against internal photoemission, the conduction edges of insulators other than silica lay 0.5 eV too low on silicon, on average, and 0.5 eV too high on germanium. Barriers for holes were 0.7 eV too high on average, and Al₂O₃'s and HfO₂'s on silicon 0.9 to 2.3 eV too high. Nine of the alloy channels weren't compared, SiGe among them. The channel's gap, which the barrier for electrons subtracts, is unchecked, as are the density, the permittivity and the bonds.", "properties": {}}, "known_limit": "Where our DFT code holds a lanthanide's 4f shell in the core, it uses pslibrary's PAW files with an added f projector. That projector was set by agreement with VASP, so a repeat in VASP isn't wholly independent.", "caveats": ["The potential feels no long-range field, and it sets where the ions near the interface end up, and so the interface's dipole. Melting eight pairs again in r²SCAN moved their mean barriers by up to 0.7 eV, and the standard errors leave that out.", "A stack has a gap if r²SCAN gives it over 0.3 eV at its one k-point. The others are averaged in, and the mean is unsound if they are the majority.", "The learned potential treated Ho as Y. DFT has Ho with its 4f shell in the core, so the edges leave out any 4f levels.", "By our own rule, a cell is partly crystallised if its cations' strongest Bragg peak is over half a perfect crystal's. Glassy ones have 0.15 to 0.4 of it, and some lie between.", "The hybrid's gaps of these glasses can miss those of real films by about 2 eV either way. Silica's is 9.9 eV against a measured 8.9 (Afanas'ev and Stesmans, 2000)."], "this_stack": {"electron_barrier_ev": 0.768, "hole_barrier_ev": 1.544, "r2scan_gap_at_one_k_point_ev": 1.091}, "mean_of_all_stacks": {"electron_barrier_ev": 0.949, "hole_barrier_ev": 1.363, "percent_with_a_gap": 80.0}, "partly_crystallised": false, "strongest_bragg_peak_of_the_cations": 0.488, "mean_atom_of_the_channel_faces": {"bonds_to_insulator_anions": 2.0, "bonds_to_insulator_cations": 0.0, "bonds_along_the_face": 0.0, "share_with_under_four_bonds": 0.062}, "largest_force_left_ev_angstrom": 0.331, "quench_ps": 13.8, "structure_from_learned_potential": {"lattice_angstrom": [[10.88, 0.0, 0.0], [0.0, 10.88, 0.0], [0.0, 0.0, 32.686]], "sites_fractional": [["Si", 0.9616, 0.9812, 0.4174], ["Si", 0.2608, 0.2693, 0.4111], ["Si", 0.0295, 0.5213, 0.4176], ["Si", 0.2212, 0.7443, 0.4126], ["Si", 0.5082, 0.0275, 0.4212], ["Si", 0.7222, 0.2375, 0.4152], ["Si", 0.4586, 0.5016, 0.4146], ["Si", 0.749, 0.7804, 0.4284], ["Si", 0.1186, 0.3787, 0.3712], ["Si", 0.3718, 0.1229, 0.3745], ["Si", 0.1051, 0.8786, 0.3737], ["Si", 0.3652, 0.6389, 0.3701], ["Si", 0.6156, 0.387, 0.378], ["Si", 0.8626, 0.1255, 0.374], ["Si", 0.6197, 0.8797, 0.3788], ["Si", 0.8651, 0.6313, 0.3839], ["Si", 0.9942, 0.2465, 0.3327], ["Si", 0.2449, 0.9967, 0.3337], ["Si", 0.9897, 0.7432, 0.3343], ["Si", 0.2486, 0.501, 0.3306], ["Si", 0.499, 0.2533, 0.3339], ["Si", 0.7438, 0.9963, 0.3332], ["Si", 0.5036, 0.7568, 0.3331], ["Si", 0.7511, 0.5036, 0.3367], ["Si", 0.125, 0.125, 0.2912], ["Si", 0.375, 0.375, 0.2912], ["Si", 0.125, 0.625, 0.2912], ["Si", 0.375, 0.875, 0.2912], ["Si", 0.625, 0.125, 0.2912], ["Si", 0.875, 0.375, 0.2912], ["Si", 0.625, 0.625, 0.2912], ["Si", 0.875, 0.875, 0.2912], ["Si", 0.0, 0.0, 0.2496], ["Si", 0.25, 0.25, 0.2496], ["Si", 0.0, 0.5, 0.2496], ["Si", 0.25, 0.75, 0.2496], ["Si", 0.5, 0.0, 0.2496], ["Si", 0.75, 0.25, 0.2496], ["Si", 0.5, 0.5, 0.2496], ["Si", 0.75, 0.75, 0.2496], ["Si", 0.125, 0.375, 0.208], ["Si", 0.375, 0.125, 0.208], ["Si", 0.125, 0.875, 0.208], ["Si", 0.375, 0.625, 0.208], ["Si", 0.625, 0.375, 0.208], ["Si", 0.875, 0.125, 0.208], ["Si", 0.625, 0.875, 0.208], ["Si", 0.875, 0.625, 0.208], ["Si", 0.0, 0.25, 0.1664], ["Si", 0.25, 0.0, 0.1664], ["Si", 0.0, 0.75, 0.1664], ["Si", 0.25, 0.5, 0.1664], ["Si", 0.5, 0.25, 0.1664], ["Si", 0.75, 0.0, 0.1664], ["Si", 0.5, 0.75, 0.1664], ["Si", 0.75, 0.5, 0.1664], ["Si", 0.125, 0.125, 0.1248], ["Si", 0.375, 0.375, 0.1248], ["Si", 0.125, 0.625, 0.1248], ["Si", 0.375, 0.875, 0.1248], ["Si", 0.625, 0.125, 0.1248], ["Si", 0.875, 0.375, 0.1248], ["Si", 0.625, 0.625, 0.1248], ["Si", 0.875, 0.875, 0.1248], ["Si", 0.0033, 0.9966, 0.0829], ["Si", 0.2493, 0.2528, 0.0831], ["Si", 0.9965, 0.5058, 0.0807], ["Si", 0.2542, 0.7465, 0.0819], ["Si", 0.5046, 0.9958, 0.0829], ["Si", 0.748, 0.2545, 0.0817], ["Si", 0.5102, 0.4943, 0.0819], ["Si", 0.7543, 0.7465, 0.083], ["Si", 0.13, 0.387, 0.0402], ["Si", 0.3814, 0.1271, 0.0439], ["Si", 0.1253, 0.8676, 0.0397], ["Si", 0.3931, 0.6265, 0.0415], ["Si", 0.6395, 0.3834, 0.0347], ["Si", 0.8757, 0.1255, 0.0429], ["Si", 0.6331, 0.8697, 0.0412], ["Si", 0.8753, 0.6334, 0.0361], ["Si", 0.0231, 0.2317, 0.004], ["Si", 0.2388, 0.0163, 0.0043], ["Si", 0.9765, 0.7808, 0.9915], ["Si", 0.2878, 0.4898, 0.9998], ["Si", 0.4799, 0.2729, 0.0013], ["Si", 0.7736, 0.981, 0.0015], ["Si", 0.5409, 0.7229, 0.9966], ["Si", 0.755, 0.5403, 0.9831], ["Ho", 0.3241, 0.5265, 0.6728], ["O", 0.0931, 0.0329, 0.6209], ["O", 0.4098, 0.7344, 0.5403], ["Ho", 0.2043, 0.7239, 0.7486], ["O", 0.8248, 0.0408, 0.6293], ["O", 0.5872, 0.9978, 0.6724], ["O", 0.2567, 0.2613, 0.6031], ["O", 0.6134, 0.139, 0.432], ["O", 0.6181, 0.9045, 0.8919], ["Ho", 0.2813, 0.0624, 0.5904], ["O", 0.6017, 0.4856, 0.7707], ["O", 0.3916, 0.8543, 0.739], ["Ho", 0.2568, 0.7762, 0.9428], ["Ho", 0.5349, 0.6739, 0.7484], ["Ho", 0.9677, 0.5038, 0.6542], ["Ho", 0.4207, 0.8578, 0.6701], ["O", 0.0382, 0.7214, 0.949], ["N", 0.7348, 0.0732, 0.5368], ["N", 0.7482, 0.5337, 0.5911], ["Ho", 0.4293, 0.371, 0.7577], ["Ho", 0.1994, 0.5553, 0.8319], ["Ho", 0.8035, 0.9613, 0.911], ["Ho", 0.2322, 0.0199, 0.4757], ["O", 0.0935, 0.1659, 0.7236], ["N", 0.7884, 0.148, 0.8871], ["O", 0.9332, 0.0313, 0.803], ["Ho", 0.7601, 0.3425, 0.5641], ["O", 0.2187, 0.3255, 0.8989], ["O", 0.038, 0.4475, 0.4617], ["O", 0.6143, 0.3434, 0.8949], ["O", 0.3554, 0.5814, 0.7414], ["O", 0.5487, 0.746, 0.8112], ["N", 0.4673, 0.3872, 0.6895], ["Ho", 0.4202, 0.3625, 0.9136], ["N", 0.8772, 0.8916, 0.975], ["O", 0.2666, 0.8143, 0.454], ["N", 0.4416, 0.5365, 0.6075], ["Ho", 0.5436, 0.7054, 0.8993], ["O", 0.431, 0.5674, 0.4595], ["Ho", 0.7398, 0.824, 0.6654], ["O", 0.213, 0.2449, 0.4589], ["N", 0.7558, 0.883, 0.7468], ["O", 0.4419, 0.1651, 0.7379], ["N", 0.2749, 0.9832, 0.9545], ["N", 0.86, 0.8874, 0.4403], ["N", 0.142, 0.4309, 0.6841], ["N", 0.2548, 0.0271, 0.8051], ["Ho", 0.0944, 0.8565, 0.6563], ["O", 0.5269, 0.2094, 0.9577], ["Ho", 0.0925, 0.3699, 0.5726], ["Ho", 0.8863, 0.6518, 0.8957], ["Ho", 0.7638, 0.3533, 0.7537], ["N", 0.3756, 0.3744, 0.9817], ["Ho", 0.8909, 0.6989, 0.5858], ["N", 0.6781, 0.8189, 0.5968], ["O", 0.5841, 0.003, 0.8087], ["O", 0.5812, 0.6997, 0.6836], ["Ho", 0.7906, 0.8958, 0.5076], ["O", 0.2685, 0.4532, 0.5395], ["O", 0.0989, 0.8929, 0.7255], ["N", 0.9672, 0.3032, 0.6265], ["Ho", 0.5737, 0.1492, 0.5062], ["Ho", 0.6123, 0.0306, 0.7412], ["O", 0.2426, 0.3691, 0.7962], ["O", 0.7877, 0.2833, 0.4565], ["Ho", 0.2626, 0.0452, 0.7355], ["O", 0.936, 0.8678, 0.5505], ["Ho", 0.6234, 0.4744, 0.6518], ["Ho", 0.5995, 0.1658, 0.8509], ["Ho", 0.3977, 0.8828, 0.8234], ["Ho", 0.2484, 0.4666, 0.4761], ["Ho", 0.9084, 0.2064, 0.8359], ["N", 0.6352, 0.2723, 0.6227], ["N", 0.262, 0.7342, 0.6475], ["O", 0.2355, 0.5629, 0.9584], ["O", 0.3584, 0.813, 0.8872], ["O", 0.5788, 0.3365, 0.5304], ["N", 0.6369, 0.635, 0.9664], ["Ho", 0.9554, 0.066, 0.5729], ["Ho", 0.4632, 0.7759, 0.4785], ["O", 0.7993, 0.4244, 0.69], ["O", 0.6987, 0.0511, 0.964], ["N", 0.9257, 0.7342, 0.6512], ["N", 0.6695, 0.754, 0.4729], ["O", 0.361, 0.3822, 0.423], ["Ho", 0.4733, 0.1892, 0.6698], ["Ho", 0.7403, 0.2687, 0.9391], ["O", 0.409, 0.1298, 0.8868], ["O", 0.4593, 0.795, 0.9605], ["O", 0.7195, 0.2878, 0.8159], ["O", 0.1014, 0.5734, 0.7756], ["Ho", 0.1658, 0.148, 0.9264], ["N", 0.4496, 0.9956, 0.4683], ["Ho", 0.2783, 0.641, 0.5821], ["O", 0.0009, 0.2616, 0.9542], ["Ho", 0.7229, 0.8505, 0.8159], ["O", 0.8966, 0.8374, 0.8642], ["O", 0.7687, 0.1616, 0.7263], ["O", 0.4647, 0.1158, 0.5657], ["Ho", 0.5866, 0.6567, 0.5712], ["O", 0.4421, 0.5368, 0.8765], ["O", 0.1474, 0.6179, 0.4297], ["Ho", 0.9776, 0.2511, 0.4732], ["Ho", 0.1322, 0.2237, 0.6593], ["Ho", 0.9241, 0.0142, 0.7394], ["O", 0.0395, 0.0577, 0.4524], ["Ho", 0.2829, 0.2063, 0.8366], ["Ho", 0.4832, 0.0077, 0.936], ["O", 0.0623, 0.5652, 0.5896], ["N", 0.3188, 0.0431, 0.664], ["O", 0.711, 0.6301, 0.8655], ["O", 0.4644, 0.3037, 0.8251], ["Ho", 0.0874, 0.9375, 0.832], ["Ho", 0.6446, 0.0273, 0.5968], ["Ho", 0.0992, 0.3833, 0.7499], ["O", 0.1758, 0.0397, 0.5352], ["Ho", 0.0676, 0.4563, 0.9369], ["O", 0.0516, 0.549, 0.8775], ["Ho", 0.8043, 0.2209, 0.6587], ["Ho", 0.4347, 0.3488, 0.5759], ["N", 0.9591, 0.2641, 0.5373], ["Ho", 0.6076, 0.4652, 0.8403], ["O", 0.0856, 0.1087, 0.8684], ["O", 0.938, 0.334, 0.7829], ["O", 0.1306, 0.1256, 0.9958], ["O", 0.2217, 0.7595, 0.8143], ["N", 0.8501, 0.4852, 0.9454]]}, "structure_after_r2scan": {"lattice_angstrom": [[10.88, 0.0, 0.0], [0.0, 10.88, 0.0], [0.0, 0.0, 32.686]], "sites_fractional": [["Si", 0.9654, 0.9744, 0.4186], ["Si", 0.2613, 0.2608, 0.4123], ["Si", 0.0337, 0.5115, 0.4196], ["Si", 0.2229, 0.7355, 0.4148], ["Si", 0.509, 0.0197, 0.4228], ["Si", 0.7235, 0.228, 0.418], ["Si", 0.4577, 0.4929, 0.4157], ["Si", 0.7488, 0.7736, 0.4263], ["Si", 0.1203, 0.3729, 0.372], ["Si", 0.3742, 0.117, 0.3754], ["Si", 0.1086, 0.8726, 0.3751], ["Si", 0.367, 0.6338, 0.3717], ["Si", 0.6184, 0.3803, 0.38], ["Si", 0.8645, 0.1202, 0.3755], ["Si", 0.6198, 0.8769, 0.3788], ["Si", 0.8677, 0.6241, 0.3848], ["Si", 0.9928, 0.2441, 0.3331], ["Si", 0.2446, 0.9943, 0.334], ["Si", 0.9901, 0.7407, 0.3347], ["Si", 0.2478, 0.4991, 0.3313], ["Si", 0.4988, 0.2516, 0.3346], ["Si", 0.7441, 0.9953, 0.3332], ["Si", 0.5021, 0.7543, 0.3332], ["Si", 0.7507, 0.5001, 0.3369], ["Si", 0.125, 0.125, 0.2912], ["Si", 0.375, 0.375, 0.2912], ["Si", 0.125, 0.625, 0.2912], ["Si", 0.375, 0.875, 0.2912], ["Si", 0.625, 0.125, 0.2912], ["Si", 0.875, 0.375, 0.2912], ["Si", 0.625, 0.625, 0.2912], ["Si", 0.875, 0.875, 0.2912], ["Si", 0.0, 0.0, 0.2496], ["Si", 0.25, 0.25, 0.2496], ["Si", 0.0, 0.5, 0.2496], ["Si", 0.25, 0.75, 0.2496], ["Si", 0.5, 0.0, 0.2496], ["Si", 0.75, 0.25, 0.2496], ["Si", 0.5, 0.5, 0.2496], ["Si", 0.75, 0.75, 0.2496], ["Si", 0.125, 0.375, 0.208], ["Si", 0.375, 0.125, 0.208], ["Si", 0.125, 0.875, 0.208], ["Si", 0.375, 0.625, 0.208], ["Si", 0.625, 0.375, 0.208], ["Si", 0.875, 0.125, 0.208], ["Si", 0.625, 0.875, 0.208], ["Si", 0.875, 0.625, 0.208], ["Si", 0.0, 0.25, 0.1664], ["Si", 0.25, 0.0, 0.1664], ["Si", 0.0, 0.75, 0.1664], ["Si", 0.25, 0.5, 0.1664], ["Si", 0.5, 0.25, 0.1664], ["Si", 0.75, 0.0, 0.1664], ["Si", 0.5, 0.75, 0.1664], ["Si", 0.75, 0.5, 0.1664], ["Si", 0.125, 0.125, 0.1248], ["Si", 0.375, 0.375, 0.1248], ["Si", 0.125, 0.625, 0.1248], ["Si", 0.375, 0.875, 0.1248], ["Si", 0.625, 0.125, 0.1248], ["Si", 0.875, 0.375, 0.1248], ["Si", 0.625, 0.625, 0.1248], ["Si", 0.875, 0.875, 0.1248], ["Si", 0.0032, 0.9973, 0.083], ["Si", 0.2513, 0.2509, 0.0828], ["Si", 0.998, 0.5045, 0.0807], ["Si", 0.2537, 0.7467, 0.0822], ["Si", 0.5033, 0.9973, 0.0832], ["Si", 0.7491, 0.254, 0.0818], ["Si", 0.5104, 0.494, 0.0826], ["Si", 0.755, 0.7462, 0.0831], ["Si", 0.1317, 0.3848, 0.0401], ["Si", 0.3845, 0.1283, 0.0422], ["Si", 0.1256, 0.8683, 0.0399], ["Si", 0.3902, 0.6237, 0.0427], ["Si", 0.641, 0.3849, 0.0354], ["Si", 0.8759, 0.1264, 0.0425], ["Si", 0.6306, 0.8706, 0.0424], ["Si", 0.8783, 0.6337, 0.0363], ["Si", 0.0267, 0.2302, 0.0033], ["Si", 0.2402, 0.0151, 0.0043], ["Si", 0.9779, 0.7827, 0.992], ["Si", 0.2883, 0.4874, 0.9997], ["Si", 0.4847, 0.2777, 0.0003], ["Si", 0.7721, 0.9806, 0.0026], ["Si", 0.5379, 0.7208, 0.9995], ["Si", 0.7556, 0.5361, 0.9855], ["Ho", 0.3461, 0.4976, 0.676], ["O", 0.1067, 0.9958, 0.6228], ["O", 0.4162, 0.6995, 0.5429], ["Ho", 0.2172, 0.6931, 0.7493], ["O", 0.8406, 0.0161, 0.6272], ["O", 0.6091, 0.9813, 0.6835], ["O", 0.2655, 0.2303, 0.6042], ["O", 0.6145, 0.1301, 0.435], ["O", 0.613, 0.8957, 0.8991], ["Ho", 0.2933, 0.0343, 0.5944], ["O", 0.617, 0.4559, 0.7745], ["O", 0.3968, 0.8149, 0.7412], ["Ho", 0.2584, 0.7759, 0.9428], ["Ho", 0.5405, 0.643, 0.7502], ["Ho", 0.9919, 0.4748, 0.6588], ["Ho", 0.4465, 0.8303, 0.6714], ["O", 0.0394, 0.7284, 0.9487], ["N", 0.7355, 0.0333, 0.5376], ["N", 0.7525, 0.5112, 0.5906], ["Ho", 0.4445, 0.3434, 0.7602], ["Ho", 0.2023, 0.5344, 0.8342], ["Ho", 0.7993, 0.9554, 0.9126], ["Ho", 0.2348, 0.0047, 0.4776], ["O", 0.1194, 0.1386, 0.7267], ["N", 0.7901, 0.1408, 0.8857], ["O", 0.9725, 0.0096, 0.8018], ["Ho", 0.7617, 0.3198, 0.5634], ["O", 0.2209, 0.3281, 0.8983], ["O", 0.0433, 0.4348, 0.4635], ["O", 0.6261, 0.3428, 0.8901], ["O", 0.368, 0.5483, 0.744], ["O", 0.5564, 0.705, 0.8135], ["N", 0.4909, 0.3595, 0.6926], ["Ho", 0.4264, 0.3494, 0.912], ["N", 0.876, 0.8918, 0.9765], ["O", 0.268, 0.8024, 0.457], ["N", 0.4515, 0.5043, 0.6103], ["Ho", 0.5438, 0.703, 0.9055], ["O", 0.4291, 0.5582, 0.4607], ["Ho", 0.7485, 0.8028, 0.672], ["O", 0.2153, 0.2322, 0.4602], ["N", 0.7756, 0.8651, 0.7529], ["O", 0.4626, 0.1384, 0.7421], ["N", 0.2786, 0.9813, 0.9548], ["N", 0.8631, 0.8773, 0.4396], ["N", 0.1645, 0.4052, 0.6889], ["N", 0.2755, 0.0053, 0.8073], ["Ho", 0.1104, 0.824, 0.6579], ["O", 0.5406, 0.2203, 0.9567], ["Ho", 0.1, 0.3363, 0.5757], ["Ho", 0.8902, 0.6485, 0.8995], ["Ho", 0.7758, 0.3301, 0.753], ["N", 0.3779, 0.3749, 0.9797], ["Ho", 0.9088, 0.6582, 0.5888], ["N", 0.6409, 0.8032, 0.6124], ["O", 0.5873, 0.9678, 0.8145], ["O", 0.5953, 0.6775, 0.6893], ["Ho", 0.8022, 0.8692, 0.5061], ["O", 0.2761, 0.4246, 0.5423], ["O", 0.119, 0.8643, 0.7251], ["N", 0.9961, 0.2812, 0.6321], ["Ho", 0.5744, 0.1162, 0.5101], ["Ho", 0.652, 0.0295, 0.7506], ["O", 0.253, 0.3444, 0.7974], ["O", 0.7963, 0.2712, 0.4583], ["Ho", 0.2837, 0.0137, 0.7371], ["O", 0.9351, 0.8306, 0.5534], ["Ho", 0.6432, 0.4381, 0.6519], ["Ho", 0.6048, 0.1519, 0.8498], ["Ho", 0.4083, 0.8523, 0.8223], ["Ho", 0.2517, 0.4513, 0.4788], ["Ho", 0.913, 0.1736, 0.8323], ["N", 0.6568, 0.2452, 0.6238], ["N", 0.2799, 0.7045, 0.6503], ["O", 0.2298, 0.5644, 0.9602], ["O", 0.359, 0.8015, 0.8875], ["O", 0.5827, 0.3038, 0.5328], ["N", 0.6354, 0.6326, 0.9698], ["Ho", 0.9721, 0.0261, 0.5737], ["Ho", 0.464, 0.7596, 0.4818], ["O", 0.8174, 0.3973, 0.6905], ["O", 0.6961, 0.0493, 0.9649], ["N", 0.9357, 0.708, 0.653], ["N", 0.6665, 0.7475, 0.4707], ["O", 0.3612, 0.3734, 0.425], ["Ho", 0.4976, 0.1554, 0.6752], ["Ho", 0.7456, 0.2706, 0.9356], ["O", 0.4083, 0.1358, 0.8919], ["O", 0.4545, 0.7897, 0.9631], ["O", 0.723, 0.1905, 0.7989], ["O", 0.1113, 0.5458, 0.7776], ["Ho", 0.174, 0.1479, 0.9259], ["N", 0.4485, 0.9823, 0.4692], ["Ho", 0.2902, 0.6073, 0.5858], ["O", 0.0086, 0.2609, 0.9533], ["Ho", 0.727, 0.8206, 0.8191], ["O", 0.8875, 0.8301, 0.8676], ["O", 0.8112, 0.1391, 0.7236], ["O", 0.4736, 0.0881, 0.5693], ["Ho", 0.5891, 0.6388, 0.5783], ["O", 0.442, 0.5309, 0.8794], ["O", 0.1497, 0.609, 0.4322], ["Ho", 0.9827, 0.2372, 0.4759], ["Ho", 0.157, 0.205, 0.6632], ["Ho", 0.951, 0.9855, 0.7397], ["O", 0.0414, 0.0441, 0.4559], ["Ho", 0.2917, 0.1867, 0.8373], ["Ho", 0.487, 0.0111, 0.9389], ["O", 0.0709, 0.5317, 0.5941], ["N", 0.3426, 0.0181, 0.6667], ["O", 0.7115, 0.6304, 0.8707], ["O", 0.4739, 0.2936, 0.8277], ["Ho", 0.1131, 0.92, 0.8349], ["Ho", 0.6561, 0.0056, 0.5992], ["Ho", 0.1089, 0.3567, 0.7536], ["O", 0.1832, 0.0128, 0.5386], ["Ho", 0.0746, 0.4517, 0.9361], ["O", 0.0519, 0.5468, 0.8785], ["Ho", 0.8295, 0.1928, 0.6583], ["Ho", 0.4383, 0.3208, 0.5774], ["N", 0.9602, 0.2372, 0.5403], ["Ho", 0.597, 0.4813, 0.8425], ["O", 0.1009, 0.0957, 0.8685], ["O", 0.9401, 0.323, 0.7877], ["O", 0.1317, 0.1225, 0.9948], ["O", 0.2299, 0.7332, 0.8144], ["N", 0.8508, 0.4818, 0.9471]]}, "definitions": "The barrier for holes is the channel's valence edge less the insulator's, and that for electrons is the insulator's conduction edge less the channel's. By our own rule, the glass's valence edge passes over one filled level for every 20 anions, which in oxides usually puts it 0.2 to 0.7 eV under the highest, and with nitrogen can put it further. Its conduction edge passes over up to as many empty levels that are spread over fewer than ten atoms.", "run_times": ["r²SCAN and HSE06 on the channel's crystal in our DFT code (8 atoms): 26 s on 16 vCPUs (Intel Xeon).", "melt, quench and vibrations of the glass with PET-MAD, 6 runs (99 atoms): 2,277 to 2,701 s each on 4 vCPUs (AMD EPYC).", "r²SCAN relaxation of the glass in our DFT code, 6 runs (99 atoms): 150 to 256 s each on 16 vCPUs (AMD EPYC, Intel Xeon).", "levels of the glass in our DFT code, once with HSE06 and twice with dielectric-dependent PBE0, 6 runs (99 atoms): 302 to 2,046 s each on 16 vCPUs (AMD EPYC, Intel Xeon).", "melt and quench of the insulator on the channel with PET-MAD, 10 runs (215 atoms): 451 to 3,011 s each on 16 vCPUs (AMD EPYC, Intel Xeon).", "r²SCAN relaxation of the stack in our DFT code, 10 runs (215 atoms): 160 to 277 s each on 16 vCPUs (AMD EPYC, Intel Xeon)."]}